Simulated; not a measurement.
{"formula": "In2S3", "space_group": "I4_1/amd", "property": "Seebeck coefficient against doping and temperature", "of": {"carriers": "electrons"}, "method": {"name": "Boltzmann equation at a constant relaxation time, on HSE06's bands with spin–orbit coupling, as our own script fitted them to its levels and r²SCAN's", "program": "The DFT code and BoltzTraP2 26.3.1", "known_error": "In our only tests with gaps over 1 eV in r²SCAN, on three oxides and TiCoSb, whose gaps reach 2.2 eV, it fell short of all 14 measured coefficients, typically by a third. Our checks add no k-points between the lines that a note describes, so a value can occasionally be off by several times what they show, above all where many bands cross near an edge, as in a supercell."}, "notes": ["Each mass is that of one parabolic band with as many electrons and the same conductivity or Seebeck coefficient.", "The values without an axis are for grains of all orientations side by side.", "While one sign of carrier conducts, the coefficient depends on how the relaxation time changes with energy, and not on its length. The second set of values has scattering in proportion to the density of states, which in doped crystals missed measurements by more, nearly always falling short, and sometimes had the wrong sign.", "The highest power factor is sought among the dopings of 10¹⁷ to 10²¹ per cm³ that give the coefficient the carriers' own sign, and leave the Fermi level within 0.5 eV of the gap.", "Doping only moves the Fermi level in the static crystal's bands, which is crude at 10²¹ per cm³. Phonon drag and polarons are left out, and whether the crystal can be so doped or so heated isn't calculated.", "The remaining notes are on the crystal's structure and ground state.", "The gap in r²SCAN is typically 20 to 30% too narrow, by our tests."], "caution": "Some of these results are doubtful; see the notes after them.", "structure": {"origin_choice": 2, "cell": {"a": 7.678, "c": 32.653}, "sites": [["In", "8c", 0, 0, 0], ["In", "8e", 0, 0.25, 0.2045], ["In", "16h", 0, 0.018, 0.6679], ["S", "16h", 0, 0.0066, 0.7493], ["S", "16h", 0, 0.0118, 0.0778], ["S", "16h", 0, 0.0217, 0.4129]], "relaxed_in": "r²SCAN", "starting_structure": "a measured one from the Crystallography Open Database"}, "values": {"net_doping_per_cm3": [1e+18, 1e+19, 1e+20, 1e+21], "seebeck_coefficient_microvolt_per_K": {"300 K": [-280, -111, -30, null], "600 K": [-371, -185, -58, null], "900 K": [-427, -236, -87, null]}, "seebeck_coefficient_with_scattering_by_density_of_states_microvolt_per_K": {"300 K": [-233, -74, -11, null], "600 K": [-317, -135, -20, null], "900 K": [-368, -178, -33, null]}, "seebeck_coefficient_by_axis_microvolt_per_K": {"a": {"300 K": [-280, -112, -31, null], "600 K": [-372, -187, -62, null], "900 K": [-430, -239, -94, null]}, "c": {"300 K": [-279, -109, -28, null], "600 K": [-368, -182, -50, null], "900 K": [-420, -228, -69, null]}}, "conductivity_over_relaxation_time_1e18_per_ohm_m_s": {"300 K": [0.14, 1.4, 11, null], "600 K": [0.13, 1.3, 10, null], "900 K": [0.12, 1.2, 9.8, null]}, "conductivity_over_relaxation_time_by_axis_1e18_per_ohm_m_s": {"a": {"300 K": [0.15, 1.4, 11, null], "600 K": [0.14, 1.4, 11, null], "900 K": [0.13, 1.3, 11, null]}, "c": {"300 K": [0.13, 1.2, 8.9, null], "600 K": [0.12, 1.2, 8.5, null], "900 K": [0.11, 1.1, 7.8, null]}}, "fermi_level_above_the_conduction_band_bottom_eV": {"300 K": [-0.02, 0.08, 0.35, null], "600 K": [-0.09, 0.05, 0.34, null], "900 K": [-0.19, 0.0, 0.32, null]}, "conductivity_mass_in_electron_masses": {"300 K": [0.2, 0.21, 0.27, null], "600 K": [0.21, 0.22, 0.27, null], "900 K": [0.23, 0.23, 0.29, null]}, "seebeck_mass_in_electron_masses": {"300 K": [0.19, 0.19, 0.22, null], "600 K": [0.19, 0.2, 0.21, null], "900 K": [0.2, 0.2, 0.22, null]}, "highest_power_factor_over_relaxation_time_1e10_W_per_m_K2_s": {"300 K": 1.7, "600 K": 4.7, "900 K": 8.3}, "doping_at_that_power_factor_per_cm3": {"300 K": 7e+18, "600 K": 2e+19, "900 K": 4e+19}, "seebeck_coefficient_at_that_power_factor_microvolt_per_K": {"300 K": -137, "600 K": -135, "900 K": -140}, "gap_of_these_bands_eV": 1.87}, "ground_state": {"method": "r²SCAN", "program": "dft", "energy_above_hull_meV_per_atom": 0, "magnetic_order": "none"}, "notes_on_the_results": {"notes": ["The bands are r²SCAN's, corrected by a fit to HSE06's own levels at 33 k-points. Near the edges the fit misses a point that is left out of it by about 5 meV, on average.", "The bands have a gap of 1.87 eV, against a gap of 1.40 eV in r²SCAN with spin–orbit coupling.", "The sums count the calculated bands' states within 1.2 eV of the band edges, with BoltzTraP2's limit on the Fermi function's argument (fd._FD_XMAX) set to 60. For the second set, our script finds the mean squared velocity at each energy in bins of 0.005 meV, on up to eight randomly shifted k-meshes.", "BoltzTraP2 interpolated the bands from 105 k-points that symmetry leaves distinct, and misses further points near the edges by about 4 meV. The crystal's lattice planes lie up to 16.3 Å apart, so each k-point near a band edge was put on a line of 12 across the zone, at right angles to those planes. As a check, the sums were repeated with lines of half as many, and with a Fourier series that is smoother from one line to the next, each time with other random shifts. That changes the given tables of Seebeck coefficients and conductivities by 5% or less, with a coefficient's size taken as at least 86 μV/K and at most 500.", "A null Seebeck coefficient at one doping is where the Fermi level would lie over 0.5 eV beyond the gap, which wasn't calculated."]}, "run_times": {"this_property": ["r²SCAN+SOC single point with band energies, 5 runs (40 atoms, 9 k-points): from 26 s (bands at 3 k-points) to 85 s (bands at 29 k-points) on 16 vCPUs (AMD EPYC), summing to 4.4 min.", "Gaussian-process model of a hybrid's correction to the bands, 3 runs: 1 to 2 s each on 4 vCPUs (AMD EPYC), summing to 5 s.", "HSE06+SOC single point with band energies, 5 runs (40 atoms, 9 k-points, bands at 6 k-points, light settings): 3.9 to 5.0 min each on 32 vCPUs, summing to 23 min.", "r²SCAN+SOC single point with band energies, 2 runs (40 atoms, 9 k-points, bands at 31 k-points): 3.7 to 7.2 min each on 16 vCPUs (Intel Xeon).", "BoltzTraP2, band interpolation and Boltzmann transport, 3 runs (40 atoms, 29 bands): from 15 s to 19 s (both of those: 105 irreducible k-points) on 4 vCPUs (AMD EPYC), summing to 50 s.", "Together these used 16 vCPU-hours."]}}